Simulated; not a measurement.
{"formula": "Tl(NO3)3·3H2O", "space_group": "R-3", "property": "Bader charges", "method": {"name": "r²SCAN+rVV10, with Bader's analysis of the density", "program": "our DFT code", "known_error": "In our tests on over 100 crystals, our DFT code's and VASP's mean charges of an element differed by 0.01 e in the median, and by about 0.3 e at most, in perchlorates, where our DFT code's match a calculation with all the electrons."}, "notes": ["Sites are numbered by element in the order of the structure's list, and are given only where an element's atoms differ by 0.05 e or more.", "A Bader charge is not an oxidation state: in a salt it's usually smaller, and in an alloy it also counts how the atoms share the space.", "Our own script averages the atoms' charges, and gives any maximum of the density on a bond between two like atoms of a non-metal or metalloid to those atoms.", "The values leave out spin–orbit coupling.", "The remaining notes are on the crystal's structure and ground state.", "In a crystal of molecules, the gap in r²SCAN+rVV10 was typically 35 to 45% narrower than by G₀W₀ in our tests."], "structure": {"cell": {"a": 11.73, "c": 10.549}, "sites": [["Tl", "6c", 0, 0, 0.2418], ["N", "18f", 0.0097, 0.2257, 0.1246], ["H", "18f", 0.0469, 0.2394, 0.6543], ["H", "18f", 0.063, 0.8623, 0.5778], ["O", "18f", 0.0036, 0.3133, 0.0651], ["O", "18f", 0.0496, 0.1651, 0.6134], ["O", "18f", 0.0778, 0.895, 0.8931], ["O", "18f", 0.0818, 0.5146, 0.8683]], "relaxed_in": "r²SCAN+rVV10", "starting_structure": "a measured one from the Crystallography Open Database"}, "values": {"mean_charges_e": {"Tl": 1.8, "N": 0.89, "H": 0.65, "O": -0.69}, "charges_of_unlike_sites_e": {"O1": -0.53, "O2": -1.18, "O3": -0.55, "O4": -0.52}, "mean_basin_volumes_Å3": {"Tl": 14.3, "N": 5.4, "H": 1.7, "O": 14.0}}, "ground_state": {"method": "r²SCAN+rVV10", "program": "our DFT code", "energy_above_hull_meV_per_atom": 0, "magnetic_order": "none"}, "run_times": {"this_property": ["Our DFT code, r²SCAN+rVV10 single point with Bader charges (44 atoms, 100 k-points): 17 s on 16 vCPUs (AMD EPYC)."]}}